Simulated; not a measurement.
{"material": "amorphous Sb₁₈Si₁₀Se₇₂", "family": "chalcogenide glasses", "design": {"Ge": 0, "As": 0, "Sb": 18, "Si": 10, "Ga": 0, "chalcogens": {"Se": 100}}, "nominal_atomic_percent": {"Sb": 18, "Si": 10, "Se": 72.0}, "method": "Two learned potentials were used, both NEPs fitted to r²SCAN-D3. The second is the first, fitted further with 1,739 structures of Sb with S, Se or Te. The first cooled 16 melts of about 400 atoms from 1400 K at 0.5 K/ps in LAMMPS. The second cooled 16 melts of about 400 atoms from 1400 K at 0.5 K/ps in LAMMPS. The melts were cooled under 0.1 GPa, which was then released. The density and the number density are the first potential's, at 300 K, over the 16 of its glasses that stayed amorphous. The neighbours are the second's, at 300 K, over the 16 of its own that stayed amorphous, and its density is given apart, as that hasn't been compared with measurements. The mean coordination counts an atom's neighbours, which lie within 1.18 times the sum of the covalent radii. The neighbours are counted in the same way. The rest are means over small cells of about 79 atoms, which the second potential quenched faster, at its own density. r²SCAN-D3 in the DFT code relaxed the atoms without spin, with the volume held, and HSE06 was run on the result. A gap lies between a cell's highest filled and lowest empty levels at Γ. The gap without tail states leaves about four orbitals per hundred atoms out of each band. The formation energy is from the elements' crystals, with no correction. The quench is many orders of magnitude faster than any real melt's, and the glass has no hydrogen or pores, so a deposited film may be denser or lighter. This composition may crystallise or unmix when it is really melted. The potentials' structures are approximate, which can leave the gaps a little too narrow, and the second's haven't been compared with measurements. No glass with Sb and without Ge was compared with measurements. In such selenides the first potential has given Sb four Se at 2.72 Å, where measured Ge–Ga–Sb–Se glasses have three at 2.58 Å, so its network, and with it the density, may be an artefact.", "check_against_measurements": {"summary": "This method's density was compared with 44 bulk chalcogenide glasses. It was 5% low on average and 12% low at worst, and a change between any two was off by 4.4% (root mean square). Between like glasses of one series it did no better than keeping the volume of an atom constant. The error follows the composition, for a reason that is unchecked. Ge–As–Se glasses with at most 25% Ge and at least 60% Se were 6 to 10% too light and GeS₂ 12%, while selenides with 33 to 40% Ge were within 2%, glasses with Ga within about 3%, and tellurides 0 to 5% too light. The number density is the same quantity over the known mean mass, so it has the same errors. No deposited film was compared, and nor was any gap, formation energy or coordination number.", "properties": {"density": {"bar": "met", "least_change_taken_as_resolved": "13%"}, "number density": {"bar": "met", "least_change_taken_as_resolved": "13%"}}}, "density_g_per_cm3": {"mean": 4.389, "standard_error": 0.009}, "atoms_per_nm3": {"mean": 32.397, "standard_error": 0.069}, "mean_coordination": {"mean": 2.406, "standard_error": 0.003}, "formation_energy_ev_per_atom": {"mean": -0.191, "standard_error": 0.001}, "r2scan_gap_ev": null, "r2scan_gap_without_tail_states_ev": {"mean": 1.753, "standard_error": 0.04}, "hse06_gap_ev": null, "hse06_gap_without_tail_states_ev": {"mean": 2.273, "standard_error": 0.038}, "each_glass_density_g_per_cm3": [4.39, 4.335, 4.38, 4.338, 4.419, 4.404, 4.384, 4.44, 4.39, 4.349, 4.354, 4.464, 4.395, 4.423, 4.349, 4.41], "neighbours": {"Sb": {"Se": {"number": 3.092, "distance_angstrom": 2.646}}, "Si": {"Se": {"number": 4.0, "distance_angstrom": 2.288}}, "Se": {"Sb": {"number": 0.773, "distance_angstrom": 2.646}, "Si": {"number": 0.556, "distance_angstrom": 2.288}, "Se": {"number": 0.684, "distance_angstrom": 2.361}}}, "small_cells": {"asked": 6, "relaxed": 6, "with_hse06": 6, "whose_relaxation_ended_early": 0, "with_crystalline_order": 0}, "second_potentials_density_g_per_cm3": {"mean": 4.357, "standard_error": 0.007}, "notes_on_the_results": {"why_null": "Values of r2scan_gap_ev and hse06_gap_ev that aren't known to be sound are left out."}, "run_times": ["the first learned potential's quench at 0.5 K/ps in LAMMPS, 4 melts to a run, 4 runs (400 atoms): 5,841 to 5,943 s each on 4 vCPUs (AMD EPYC).", "the second learned potential's quench at 0.5 K/ps in LAMMPS, 16 melts to a run: 5,404 s on 16 vCPUs (AMD EPYC).", "the second learned potential's quench of small cells in LAMMPS, 6 cells to a run: 95 s on 8 vCPUs (Intel Xeon).", "r²SCAN-D3 relaxation of the atoms in the DFT code, 6 cells to a run: 582 s on 16 vCPUs (Intel Xeon).", "HSE06 single point, 6 cells to a run: 268 s on 16 vCPUs (Intel Xeon).", "r²SCAN-D3 single point, 6 cells to a run: 45 s on 16 vCPUs (AMD EPYC)."]}